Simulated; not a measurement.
{"formula": "Sc2Fe3Si5", "space_group": "Ibam", "property": "magnetic ground state among collinear orders", "method": {"name": "r²SCAN", "program": "dft", "known_error": "On metals of V to Ni other than oxides and halides in our tests, it told rightly whether a magnet has a net moment or is an antiferromagnet in 82 of 96, made strong magnets' net moments 14% too large on average, and gave moments to 13 of 22 that have no magnetic order. Its competing phases and elements may have used any of our builds. Put on one zero, their energies agreed within 0.13 meV per atom in nine of ten, but about one magnetic run in fifty ended in another state."}, "notes": ["The moments are spins alone, and a site's is that within a sphere whose radius is about 0.4 of its atom's shortest bond.", "A label such as Fe1 counts that element's sites, in the structure's order.", "r²SCAN puts the magnetic metals Cr, Fe and Co too low in energy beside many of their compounds, so one that has been made can seem unstable, most of all where that element is among its competing phases.", "Plain r²SCAN's moments in the antiferromagnetic metals that we tested were about right where the measured ones are large, but 1 to 2 μB too high where those are about 2 μB or less. Plain r²SCAN also gives moments, small or large, to many metals that have no magnetic order."], "caution": "Some of these results are doubtful; see the notes after them.", "values": {"magnetic_order": "antiferromagnetic", "kind_of_order_is_decided_in_this_method": false, "net_moment_μB_per_formula_unit": 0.0, "site_moments_μB": {"Sc": [0.06, -0.06, 0.0], "Fe1": [1.98, -1.98], "Fe2": {"from": -0.92, "to": 0.92}}, "list_of_orders": [{"order": "spins opposed in none of the Fe1–Fe1 pairs at 2.57 Å, none of the Fe2–Fe2 pairs at 2.98 Å, 2/3 at 3.76 Å and 2/3 of the Fe1–Fe2 pairs at 4.36 Å (0.5 to 2.0 μB on only 5/6 of the Fe)", "energy_meV_per_magnetic_atom": -0.7}, {"order": "parallel spins", "energy_meV_per_magnetic_atom": 0}, {"order": "spins opposed in none of the Fe1–Fe1 pairs at 2.57 Å, none of the Fe2–Fe2 pairs at 2.98 Å, none at 3.76 Å and all of the Fe1–Fe2 pairs at 4.36 Å (0.2 to 2.0 μB on Fe)", "energy_meV_per_magnetic_atom": 7.1}, {"order": "spins opposed in all of the Fe1–Fe1 pairs at 2.57 Å, all of the Fe2–Fe2 pairs at 2.98 Å, all at 3.76 Å and half of the Fe1–Fe2 pairs at 4.36 Å (0.8 μB on Fe)", "energy_meV_per_magnetic_atom": 66}]}, "structure": {"cell": {"a": 9.121, "b": 11.726, "c": 5.138}, "sites": [["Sc", "8j", 0.2289, 0.3558, 0], ["Fe", "4a", 0, 0, 0.25], ["Fe", "8j", 0.0841, 0.6463, 0], ["Si", "4b", 0.5, 0, 0.25], ["Si", "8g", 0, 0.2082, 0.25], ["Si", "8j", 0.1824, 0.0952, 0]], "relaxed_in": "r²SCAN", "starting_structure": "a calculated one from the Open Quantum Materials Database"}, "ground_state": {"method": "r²SCAN", "program": "dft", "energy_above_hull_meV_per_atom": 17}, "notes_on_the_results": {"notes": ["By their coarse meshes of k-points, the list's energies can be several meV off.", "The crystal lies 17 meV per atom above another structure of this formula, one from the Materials Project in space group P4/mnc.", "The magnetic order is undecided, since the lowest states are too close to rank with confidence. One of them has a net moment of 2.4 μB per formula unit, and the values are for another. Spins are parallel out to 2.99 Å, and opposed in 2/3 of the Fe2–Fe2 pairs at 3.76 Å and in all at 4.29 Å. That leaves out the Fe atoms with smaller moments.", "This is the lowest state found from 23 collinear starts. The list's distances and energies, per magnetic atom, are from rougher runs with fewer k-points, on the structure relaxed from parallel spins. The order that ends lowest has none of Fe1–Fe1 at 2.57 Å, half of Fe2–Fe2 at 2.98 Å, half at 3.76 Å and half of Fe1–Fe2 at 4.36 Å opposed. With the two compared states relaxed and with the full k-points, this state lies 3.7 meV per magnetic atom below parallel spins. The list leaves out further states, from +46 up. The atoms that count as magnetic here are 5/6 of the Fe.", "In its magnetic order, a distortion shifts atoms by up to 0.02 Å, which is averaged out in the structure that is given."]}}